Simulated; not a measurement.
{"formula": "BaSr2Au", "space_group": "R-3m", "property": "electric field gradients and quadrupole couplings", "method": {"name": "r²SCAN", "program": "dft", "known_error": "These runs use the DFT code's usual PAW data, as the ground state did."}, "notes": ["The gradients are for atoms at rest. Vzz is the tensor's principal value of largest size. A coupling is the size of eQVzz/h, for the isotope's tabulated quadrupole moment Q (Stone, IAEA, INDC(NDS)-0833, 2021).", "Spin–orbit coupling is left out, which can move the gradients at and beside Au. In our tests it moved some heavy elements' by next to nothing, and Bi's in Bi₂Se₃ by over half.", "The gradients are those of the magnetic state, whose order, uneven filling of the orbitals or slight distortion can give a site a gradient or an asymmetry that the structure's symmetry forbids. Where it makes a site's atoms differ, the largest is given. An NQR line leaves out the hyperfine field of that order, which would split it.", "The remaining notes are on the crystal's structure and ground state.", "r²SCAN can give a metal moments that are too large, or that the real one lacks, and can choose the wrong order."], "caution": "Some of these results are doubtful; see the notes after them.", "values": {"sites": {"Ba": {"Vzz_1e21_V_per_m2": -3.57, "asymmetry": 0.0, "isotope": "137Ba", "quadrupole_coupling_size_MHz": 20.4, "highest_NQR_line_MHz": 10.2}, "Sr": {"Vzz_1e21_V_per_m2": 0.61, "asymmetry": 0.0, "isotope": "87Sr", "quadrupole_coupling_size_MHz": 4.48, "highest_NQR_line_MHz": 0.747}, "Au": {"Vzz_1e21_V_per_m2": 2.43, "asymmetry": 0.0, "Vzz_axis": "along c", "isotope": "197Au", "quadrupole_coupling_size_MHz": 32.1, "highest_NQR_line_MHz": 16.1}}}, "structure": {"cell": {"a": 4.522, "c": 33.134}, "sites": [["Ba", "3a", 0, 0, 0], ["Sr", "6c", 0, 0, 0.2185], ["Au", "3b", 0, 0, 0.5]], "relaxed_in": "r²SCAN", "starting_structure": "a calculated one from the Alexandria database"}, "ground_state": {"method": "r²SCAN", "program": "dft", "energy_above_hull_meV_per_atom": null, "magnetic_order": "antiferromagnetic"}, "notes_on_the_results": {"notes": ["The gradient at Au is less sure than the known error says. Those of linear gold(I) were 11 to 38% too small, and those of square-planar gold(III) up to 1.9 mm/s off, most of all where the measured one is near zero.", "At Ba and Sr, a coarser mesh of k-points may change the gradient by up to a quarter, or by 0.04 × 10²¹ V/m² where it is small.", "The remaining notes are on the crystal's structure and ground state.", "We don't give the energy above the hull, which is in doubt."]}, "run_times": {"this_property": ["r²SCAN single point with electric field gradients (8 atoms, 1,323 k-points, spin-polarised): 2.5 min on 16 vCPUs (Intel Xeon).", "r²SCAN single point with electric field gradients on a coarser k-mesh as a check (8 atoms, 529 k-points, spin-polarised): 7.0 min on 4 vCPUs (Intel Xeon).", "Together these used 67 vCPU-minutes."]}}